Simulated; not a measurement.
{"formula": "Li2Mo2O5(SeO3)2", "space_group": "Pmn2_1", "property": "a calculation that gave no result", "of": "relaxed structure and ground state", "method": {"name": "vdW-DF-cx", "program": "VASP 6.6.1", "in_general": "The crystal is relaxed with density functional theory in VASP, a plane-wave PAW code, using vdW-DF-cx, a nonlocal van der Waals functional, with spin. DFT starts from a learned potential's guess (PET-MAD or PET-OMat) where that lies near the starting structure, and from the starting structure too where the guess goes far. A few collinear magnetic orders are tried wherever a moment survives, and the relaxation keeps the starting symmetry unless such an order lowers it. All this is at 0 K, for perfectly ordered crystals, without zero-point energy, spin–orbit coupling or a Hubbard U. VASP gives the energies, forces and stresses, and our own optimiser moves the atoms and the cell, with the stress corrected for the finite cutoff."}, "notes": ["Its times may leave out other runs that it had begun."], "structure": {"relaxed_in": null, "starting_structure": "a measured one from the Crystallography Open Database", "before_relaxation": {"space_group": "Pmn2_1", "cell": {"a": 8.269, "b": 16.655, "c": 19.232}, "sites": [["Li", "2a", 0, 0.0016, 0], ["Li", "2a", 0, 0.0117, 0.4862], ["Li", "2a", 0, 0.4912, 0.2506], ["Li", "2a", 0, 0.4953, 0.7346], ["Li", "4b", 0.216, 0.3392, 0.4954], ["Li", "4b", 0.223, 0.1666, 0.2443], ["Li", "4b", 0.234, 0.6741, 0.4864], ["Li", "4b", 0.235, 0.838, 0.2448], ["Mo", "4b", 0.2011, 0.8625, 0.5733], ["Mo", "4b", 0.2022, 0.8428, 0.0637], ["Mo", "4b", 0.2037, 0.0024, 0.8477], ["Mo", "4b", 0.2042, 0.6478, 0.8172], ["Mo", "4b", 0.2061, 0.4896, 0.0961], ["Mo", "4b", 0.2066, 0.3508, 0.8149], ["Se", "2a", 0, 0.0107, 0.2245], ["Se", "2a", 0, 0.1726, 0.8814], ["Se", "2a", 0, 0.2366, 0.3904], ["Se", "2a", 0, 0.2642, 0.6385], ["Se", "2a", 0, 0.2661, 0.1167], ["Se", "2a", 0, 0.4655, 0.9284], ["Se", "2a", 0, 0.5183, 0.4701], ["Se", "2a", 0, 0.6584, 0.1257], ["Se", "2a", 0, 0.7058, 0.6767], ["Se", "2a", 0, 0.7807, 0.3693], ["Se", "2a", 0, 0.7983, 0.9206], ["Se", "2a", 0, 0.9834, 0.6806], ["O", "2a", 0, 0.0039, 0.7673], ["O", "2a", 0, 0.0078, 0.8986], ["O", "2a", 0, 0.1024, 0.2551], ["O", "2a", 0, 0.1826, 0.6853], ["O", "2a", 0, 0.2693, 0.8493], ["O", "2a", 0, 0.274, 0.0322], ["O", "2a", 0, 0.3126, 0.4442], ["O", "2a", 0, 0.4021, 0.7925], ["O", "2a", 0, 0.4801, 0.0161], ["O", "2a", 0, 0.4916, 0.1455], ["O", "2a", 0, 0.5989, 0.7867], ["O", "2a", 0, 0.613, 0.4939], ["O", "2a", 0, 0.7242, 0.8604], ["O", "2a", 0, 0.7544, 0.0942], ["O", "2a", 0, 0.7878, 0.6239], ["O", "2a", 0, 0.8003, 0.2857], ["O", "2a", 0, 0.8915, 0.0326], ["O", "2a", 0, 0.9177, 0.5523], ["O", "4b", 0.1546, 0.1971, 0.1355], ["O", "4b", 0.1548, 0.2505, 0.578], ["O", "4b", 0.1555, 0.2572, 0.3317], ["O", "4b", 0.1561, 0.7279, 0.7305], ["O", "4b", 0.1567, 0.4736, 0.5182], ["O", "4b", 0.1572, 0.616, 0.0809], ["O", "4b", 0.157, 0.9625, 0.2691], ["O", "4b", 0.159, 0.4019, 0.92], ["O", "4b", 0.1586, 0.7119, 0.3798], ["O", "4b", 0.1604, 0.1331, 0.8372], ["O", "4b", 0.1613, 0.92, 0.6756], ["O", "4b", 0.162, 0.7701, 0.9706], ["O", "4b", 0.1678, 0.9822, 0.4151], ["O", "4b", 0.1704, 0.0925, 0.5247], ["O", "4b", 0.1696, 0.4099, 0.2693], ["O", "4b", 0.1714, 0.065, 0.0435], ["O", "4b", 0.1712, 0.5716, 0.2944], ["O", "4b", 0.172, 0.4907, 0.6656], ["O", "4b", 0.1996, 0.873, 0.1486], ["O", "4b", 0.2009, 0.7931, 0.5076], ["O", "4b", 0.217, 0.902, 0.8334], ["O", "4b", 0.2223, 0.6094, 0.8992], ["O", "4b", 0.2358, 0.2891, 0.7452], ["O", "4b", 0.2369, 0.3889, 0.0828]]}}, "notes_on_the_results": {"notes": ["It was stopped before it finished."]}, "run_times": {"this_calculation": ["The learned potential PET-MAD, first guess at the structure, which DFT may not use (204 atoms): 54 s on 4 vCPUs (Intel Xeon).", "VASP, vdW-DF-cx single point (204 atoms, 4 k-points, spin-polarised, light settings): 3.7 h on 32 vCPUs (AMD EPYC).", "The learned potential PET-OMat, finite-difference Hessian to precondition DFT's relaxation (204 atoms): 2.7 min on 4 vCPUs (AMD EPYC).", "VASP, vdW-DF-cx relaxation, unfinished (204 atoms, 4 k-points): 10 h on 32 vCPUs (AMD EPYC).", "Together these used 438 vCPU-hours."]}}